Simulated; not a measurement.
{"formula": "Mg3Te2Se", "space_group": "Cc", "property": "Seebeck coefficient against doping and temperature", "of": {"carriers": "holes"}, "method": {"name": "Boltzmann equation at a constant relaxation time, on r²SCAN's bands with spin–orbit coupling and without rVV10", "program": "The DFT code and BoltzTraP2 26.3.1"}, "notes": ["BoltzTraP2 interpolated the bands from 189 k-points that symmetry leaves distinct, and misses further points near the edges by about 1 meV.", "Each mass is that of one parabolic band with as many holes and the same conductivity or Seebeck coefficient.", "The values without an axis are for grains of all orientations side by side. In so low a symmetry the axes are the conductivity's principal ones, which are found anew at each doping and temperature.", "While one sign of carrier conducts, the coefficient depends on how the relaxation time changes with energy, and not on its length. The second set of values has scattering in proportion to the density of states, which in doped crystals missed measurements by more, nearly always falling short, and sometimes had the wrong sign.", "The highest power factor is sought among the dopings of 10¹⁷ to 10²¹ per cm³ that give the coefficient the carriers' own sign, and leave the Fermi level within 0.5 eV of the gap.", "Doping only moves the Fermi level in the static crystal's bands, which is crude at 10²¹ per cm³. Phonon drag and polarons are left out, and whether the crystal can be so doped or so heated isn't calculated.", "The remaining notes are on the crystal's structure and ground state.", "The gap in r²SCAN+rVV10 is typically 20 to 30% too narrow, by our tests.", "With spin–orbit coupling a gap in r²SCAN+rVV10 is usually too narrow, so it needn't be nearer the real one than the gap without."], "caution": "Some of these results are doubtful; see the notes after them.", "values": {"net_doping_per_cm3": [1e+18, 1e+19, 1e+20, 1e+21], "seebeck_coefficient_microvolt_per_K": {"300 K": [552, 358, 190, 73], "600 K": [677, 480, 288, 116], "900 K": [728, 530, 333, 144]}, "seebeck_coefficient_with_scattering_by_density_of_states_microvolt_per_K": {"300 K": [437, 245, 93, 29], "600 K": [575, 378, 194, 68], "900 K": [650, 452, 260, 99]}, "seebeck_coefficient_by_axis_microvolt_per_K": {"best conducting": {"300 K": [538, 344, 178, 74], "600 K": [669, 472, 281, 115], "900 K": [722, 524, 327, 140]}, "second": {"300 K": [563, 370, 205, 81], "600 K": [693, 495, 302, 124], "900 K": [740, 542, 345, 153]}, "third": {"300 K": [584, 389, 209, 58], "600 K": [681, 483, 287, 107], "900 K": [727, 529, 331, 143]}}, "conductivity_over_relaxation_time_1e18_per_ohm_m_s": {"300 K": [0.023, 0.23, 2.0, 16], "600 K": [0.017, 0.17, 1.7, 14], "900 K": [0.014, 0.14, 1.4, 12]}, "conductivity_over_relaxation_time_by_axis_1e18_per_ohm_m_s": {"best conducting": {"300 K": [0.042, 0.41, 3.5, 24], "600 K": [0.028, 0.28, 2.7, 21], "900 K": [0.022, 0.22, 2.2, 18]}, "second": {"300 K": [0.016, 0.16, 1.5, 13], "600 K": [0.013, 0.13, 1.3, 12], "900 K": [0.012, 0.12, 1.1, 10]}, "third": {"300 K": [0.012, 0.12, 1.2, 9.2], "600 K": [0.0099, 0.098, 0.96, 7.7], "900 K": [0.008, 0.08, 0.78, 6.5]}}, "fermi_level_below_the_valence_band_top_eV": {"300 K": [-0.09, -0.03, 0.04, 0.16], "600 K": [-0.27, -0.15, -0.02, 0.14], "900 K": [-0.47, -0.29, -0.1, 0.11]}, "conductivity_mass_in_electron_masses": {"300 K": [1.2, 1.2, 1.4, 1.8], "600 K": [1.6, 1.6, 1.7, 2.1], "900 K": [2.0, 2.0, 2.1, 2.4]}, "seebeck_mass_in_electron_masses": {"300 K": [1.6, 1.6, 1.9, 2.5], "600 K": [2.1, 2.1, 2.1, 2.2], "900 K": [2.0, 2.0, 2.0, 1.9]}, "highest_power_factor_over_relaxation_time_1e10_W_per_m_K2_s": {"300 K": 9.7, "600 K": 21, "900 K": 26}, "doping_at_that_power_factor_per_cm3": {"300 K": 5e+20, "600 K": 5e+20, "900 K": 6e+20}, "seebeck_coefficient_at_that_power_factor_microvolt_per_K": {"300 K": 108, "600 K": 163, "900 K": 181}, "gap_of_these_bands_eV": 2.81}, "structure": {"cell": {"a": 7.672, "b": 13.301, "c": 7.658, "beta": 109.33}, "sites": [["Mg", "4a", 0, 0.0735, 0], ["Mg", "4a", 0.0055, 0.239, 0.5225], ["Mg", "4a", 0.0302, 0.416, 0.023], ["Te", "4a", 0.3851, 0.0843, 0.1393], ["Te", "4a", 0.3874, 0.254, 0.6392], ["Se", "4a", 0.3868, 0.4202, 0.1406]], "relaxed_in": "r²SCAN+rVV10", "starting_structure": "a calculated one from the Alexandria database"}, "ground_state": {"method": "r²SCAN+rVV10", "program": "dft", "energy_above_hull_meV_per_atom": 18, "magnetic_order": "none"}, "notes_on_the_results": {"notes": ["The bands have a gap of 2.81 eV, against a gap of 3.00 eV without spin–orbit coupling.", "Within 0.3 eV of their top, the valence bands have maxima at Γ (one valley), at Γ (one valley, 0.07 eV lower) and at the zone-boundary point k = (0, 1, 0) (one valley, 0.28 eV lower). Here k is in the reciprocal axes of the conventional cell. Valleys with a barrier of under 15 meV between them count as one."], "on_the_method": {"known_error": "In our only tests with gaps over 1 eV in r²SCAN, on three oxides and TiCoSb, whose gaps reach 2.2 eV, it fell short of all 14 measured coefficients, typically by a third."}}, "run_times": {"this_property": ["r²SCAN single point, 2 runs (12 atoms): 9 s (3×3×3 k-mesh) and 24 s (5×5×5 k-mesh) on 4 vCPUs (AMD EPYC).", "r²SCAN single point with band energies (12 atoms, 3×3×3 k-mesh, bands at 72 k-points): 13 s on 16 vCPUs (AMD EPYC).", "r²SCAN single point with band energies (12 atoms, 3×3×3 k-mesh, bands at 13 k-points): 17 s on 4 vCPUs (AMD EPYC).", "r²SCAN+SOC single point with band energies, 3 runs (12 atoms, 3×3×3 k-mesh): from 40 s (bands at 39 k-points) to 2.3 min (bands at 140 k-points) on 16 vCPUs (AMD EPYC), summing to 3.7 min.", "BoltzTraP2, band interpolation and Boltzmann transport (12 atoms, 22 bands, 189 irreducible k-points): 11 s on 4 vCPUs (AMD EPYC).", "BoltzTraP2, band interpolation and search for valleys (12 atoms, 22 bands, 189 irreducible k-points): 4 s on 4 vCPUs (AMD EPYC).", "Together these used 67 vCPU-minutes."]}}